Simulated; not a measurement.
{"formula": "Ba3Sn2P4", "space_group": "P2_1/c", "property": "point defect", "of": {"defect": "Si on P's site", "site": ["P", "4e", 0.4688, 0.072, 0.2811]}, "method": {"name": "HSE06 supercell at one k-point, with the atoms held where r²SCAN+rVV10 left them after a search in PBEsol, and corrected for its size", "program": "VASP 6.6.1, with our DFT code for the band gap and the permittivities, and pydefect 0.10.1 for the correction"}, "notes": ["VASP then ran HSE06 on four of the defect's structures and on the perfect cell, with the atoms held. Those are the states that were stable in r²SCAN or might become so, and the hybrid hasn't tested any other charge. The valence-band top is the perfect cell's highest level, moved by r²SCAN's step from its k-point to the true top, and the gap of 1.3 eV is HSE06's by our DFT code. These values leave out spin–orbit coupling, which hardly changes the ground state's gap.", "Only the nearest neighbours are listed, so longer bonds may be left out."], "caution": "Some of these results are doubtful; see the notes after them.", "structure": {"cell": {"a": 7.906, "b": 19.331, "c": 7.878, "beta": 112.82}, "sites": [["Ba", "4e", 0.1813, 0.1955, 0.0515], ["Ba", "4e", 0.233, 0.0614, 0.5481], ["Ba", "4e", 0.2968, 0.688, 0.9302], ["Sn", "4e", 0.2276, 0.5055, 0.5542], ["Sn", "4e", 0.3542, 0.6203, 0.413], ["P", "4e", 0.0268, 0.5571, 0.7099], ["P", "4e", 0.0694, 0.6793, 0.1989], ["P", "4e", 0.4421, 0.1897, 0.8166], ["P", "4e", 0.4688, 0.072, 0.2811]], "relaxed_in": "r²SCAN+rVV10", "starting_structure": "a measured one from the Crystallography Open Database"}, "values": {"host_band_gap_eV": 1.34, "stable_charges": [1, 0, -1], "transition_levels": [{"charges": "+1/0", "above_valence_band_eV": 0.05, "below_conduction_band_eV": 1.3}, {"charges": "0/-1", "above_valence_band_eV": 0.57, "below_conduction_band_eV": 0.78}]}, "ground_state": {"method": "r²SCAN+rVV10", "program": "our DFT code", "energy_above_hull_meV_per_atom": 0, "magnetic_order": "none"}, "notes_on_the_results": {"notes": ["Charges from +1 to −1 were calculated, in a supercell of 108 atoms whose images lie 13.1 Å apart. There, at one mean-value k-point, away from Γ, VASP relaxed ten defect structures with PBEsol, and then, with r²SCAN+rVV10, the best at each charge that the defect held. A relaxation stops, often at its first step in the second functional, once it is predicted to gain under 4 meV more in the first or 8 meV in the second, and that gain is counted. One that runs out of steps may have up to 50 meV left. The size correction (after Kumagai and Oba) uses a static permittivity of 16.8 to 18.2 by axis. Of three sites it is on the one that is lowest at a charge of −1, by 0.07 and 0.68 eV in PBEsol. Its other charges were started only there, and on another site its levels may differ. Of the four sites that P has, only three were calculated.", "As the Fermi level rises through the gap, the defect's charge goes from +1 to 0, then −1. (+1/0) lies 0.05 eV above the valence-band top and 1.30 eV below the conduction-band bottom. (0/−1) lies 0.57 eV above the valence-band top and 0.78 eV below the conduction-band bottom.", "Counting from the valence-band top, the study from r²SCAN+rVV10's energies, in the same gap, has (+1/0) at 0.19 eV; (0/−1) at 0.61 eV. Not all of that study's levels are settled.", "At a charge of −1, it has 2 Sn at 2.55 to 2.61 Å, where P had 2 Sn at 2.54 to 2.61 Å. At a charge of 0, with one unpaired electron and 44% of the atoms' spin on one Si, it has 2 Sn at 2.56 to 2.62 Å, where P had 2 Sn at 2.54 to 2.61 Å. At a charge of +1, it has 2 Sn at 2.55 to 2.60 Å, where P had 2 Sn at 2.54 to 2.61 Å.", "The level (+1/0) lies so near the valence-band top that the charge +1 may not be stable.", "The remaining notes are on the crystal's structure and ground state.", "At its size, the gap in r²SCAN+rVV10 is typically 20 to 40% too narrow, by our tests, and can be under half the real one."], "on_the_method": {"known_error": "Only two deep acceptors' levels were checked, which were 0.06 and 0.13 eV deeper than measured."}}, "run_times": {"this_property": ["Our DFT code, r²SCAN single point (36 atoms, 10 k-points): 37 s on 4 vCPUs (AMD EPYC).", "Our DFT code, r²SCAN single point (36 atoms, 48 k-points): 29 s on 16 vCPUs (AMD EPYC).", "Our DFT code, r²SCAN single point with band energies, 3 runs (36 atoms, 10 k-points): from 17 s (bands at 10 k-points) to 42 s (bands at 43 k-points) on 16 vCPUs (AMD EPYC), summing to 78 s.", "Our DFT code, HSE06 single point with band energies (36 atoms, 6 k-points, bands at 3 k-points): 5.1 min on 32 vCPUs (AMD EPYC).", "Our DFT code, r²SCAN single point with band energies (36 atoms, 20 k-points, bands at 4 k-points): 21 s on 16 vCPUs (AMD EPYC).", "Our DFT code, r²SCAN DFPT Γ-point phonons, permittivity and Born charges with their ground state (36 atoms, 24 k-points, further k-points of its own for the field's response): 8.5 min on 16 vCPUs (AMD EPYC).", "pydefect, finite-size charge corrections, 41 runs: 2 to 10 s each on 4 vCPUs (AMD EPYC), summing to 3.1 min.", "Its runs, timed or not, include those on the perfect crystal, and the semilocal search for the defect's structures."]}}